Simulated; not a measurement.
{"formula": "La10Si8O3", "space_group": "P6/mmm", "property": "core-level shift in X-ray photoemission", "of": {"line": "La 3d", "reference": "fcc lanthanum, in space group 225"}, "method": {"name": "r²SCAN without spin–orbit coupling, with a core electron lifted to the Fermi level on one atom in a supercell of 42 atoms, and the valence electrons relaxed (ΔSCF). Our own script subtracts the reference crystal's result", "program": "VASP 6.6.1", "known_error": "We have set no line of La against a measurement, and it may miss by more than other elements' did. In our tests on 43 lines of metals it missed the measured shifts by 0.3 eV on average, and Pd's and Pt's in intermetallics were about 0.6 too high."}, "notes": ["A real line of La is often split, since a hole can change the filling of the f shell or couple to it, and this gives only one energy for it. The shell needn't screen the hole here as it does in the reference, which can itself shift the line by 1 eV or more. In our tests, a second code's shift was 0.7 eV lower than VASP's for La in LaN, and 1.2 for Ce in CeO₂.", "The sites of La are numbered as the structure lists them, and a value without a site is the mean over its atoms.", "A positive shift is a higher binding energy than the reference's. The initial-state part is from the level's depth in the ground state, and the screening part is positive where the hole is screened less well than in the reference. Satellites, vibrations and surfaces are left out.", "The level's depth is from the crystal's own cell, and the screening part from two runs of the supercell with the same settings, with the hole and without. There the hole's atom is a species of its own, and the others may have softer PAW files.", "The reference was calculated at its structure as relaxed in r²SCAN."], "values": {"binding_energy_shift_eV": 0.27, "initial_state_part_eV": -0.1, "screening_part_eV": 0.37, "binding_energy_shift_by_site_eV": {"La1": 0.36, "La2": 0.2, "La3": 0.29}, "initial_state_part_by_site_eV": {"La1": 0.12, "La2": -0.88, "La3": 0.26}, "screening_part_by_site_eV": {"La1": 0.24, "La2": 1.09, "La3": 0.03}, "counted_from": "the Fermi level", "reference_counted_from": "the Fermi level"}, "structure": {"cell": {"a": 10.982, "c": 4.679}, "sites": [["La", "1a", 0, 0, 0], ["La", "3g", 0.5, 0, 0.5], ["La", "6l", 0.2097, 0.4194, 0], ["Si", "2d", "1/3", "2/3", 0.5], ["Si", "6k", 0.2172, 0, 0.5], ["O", "3f", 0.5, 0, 0]], "relaxed_in": "r²SCAN", "starting_structure": "a measured one from the Crystallography Open Database"}, "ground_state": {"method": "r²SCAN", "program": "our DFT code", "energy_above_hull_meV_per_atom": 8, "magnetic_order": "none"}, "notes_on_the_results": {"notes": ["Only the shift is given, since we have no measured line of the reference to set a scale."]}, "run_times": {"this_property": ["VASP, r²SCAN ground state with its core levels, 2 runs: 25 s (1 atom, 18×18×18 k-mesh) and 11 min (21 atoms, 275 k-points) on 16 vCPUs (AMD EPYC).", "VASP, r²SCAN ΔSCF core-level binding energy from a ground state and a core-hole run, 4 runs: from 32 min (27 atoms, 3×3×3 k-mesh) to 3.7 h (42 atoms, 36 k-points) on 16 vCPUs, summing to 8.5 h.", "Together these used 138 vCPU-hours.", "Its runs, timed or not, include those on its reference."]}}